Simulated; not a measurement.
{"formula": "Ag6MgMo10O33", "space_group": "P1", "property": "electric field gradients and quadrupole couplings", "method": {"name": "r²SCAN+U (U = 2.7 eV on Mo)", "program": "dft", "known_error": "In our tests on 74 crystals, none a known magnet or with a U, 83 quadrupole couplings lay typically 10% from the measured ones, but small ones can be far off, and in four salts with nearly degenerate d orbitals Fe's Mössbauer splittings were mostly 1.6 to 3 times too large."}, "notes": ["The gradients are for atoms at rest. Vzz is the tensor's principal value of largest size. A coupling is the size of eQVzz/h, for the isotope's tabulated quadrupole moment Q (Stone, IAEA, INDC(NDS)-0833, 2021). A site's number counts its element's sites in the structure's order.", "The gradients are those of the magnetic state, whose order, uneven filling of the orbitals or slight distortion can give a site a gradient or an asymmetry that the structure's symmetry forbids. Where it makes a site's atoms differ, the largest is given. An NQR line leaves out the hyperfine field of that order, which would split it.", "The remaining notes are on the crystal's structure and ground state.", "The gap in r²SCAN+U may be too narrow, but a U on Mo or W can also open a gap in a crystal that is really a metal.", "r²SCAN+U can choose the wrong magnetic order, or give one to a crystal that really has none.", "A U can give moments to a compound with one d electron that really has none, as it does the metal SrVO₃, and VO₂, whose ions really pair."], "caution": "Some of these results are doubtful; see the notes after them.", "structure": {"cell": {"a": 7.597, "b": 8.466, "c": 11.471, "alpha": 77.53, "beta": 76.08, "gamma": 75.45}, "sites": [["Ag", "1a", 0, 0, 0], ["Ag", "1a", 0.1104, 0.7354, 0.4415], ["Ag", "1a", 0.2181, 0.3467, 0.4605], ["Ag", "1a", 0.345, 0.9017, 0.5344], ["Ag", "1a", 0.8124, 0.722, 0.906], ["Ag", "1a", 0.9179, 0.3541, 0.9653], ["Mg", "1a", 0.4133, 0.9472, 0.0196], ["Mo", "1a", 0.0175, 0.5823, 0.1813], ["Mo", "1a", 0.1177, 0.136, 0.2489], ["Mo", "1a", 0.2866, 0.5347, 0.7235], ["Mo", "1a", 0.3896, 0.3579, 0.0337], ["Mo", "1a", 0.4133, 0.1501, 0.7522], ["Mo", "1a", 0.5157, 0.5756, 0.1949], ["Mo", "1a", 0.6202, 0.1131, 0.2469], ["Mo", "1a", 0.7306, 0.5473, 0.6576], ["Mo", "1a", 0.7507, 0.3512, 0.3937], ["Mo", "1a", 0.8506, 0.1425, 0.6991], ["O", "1a", 0.0144, 0.3532, 0.3345], ["O", "1a", 0.0422, 1.0051, 0.6435], ["O", "1a", 0.0935, 0.6728, 0.7797], ["O", "1a", 0.1257, 0.3539, 0.0931], ["O", "1a", 0.1471, 0.0078, 0.3842], ["O", "1a", 0.1785, 0.0048, 0.1282], ["O", "1a", 0.2164, 0.3304, 0.8035], ["O", "1a", 0.2562, 0.5269, 0.5794], ["O", "1a", 0.2844, 0.5293, 0.1596], ["O", "1a", 0.3221, -0.0066, 0.8615], ["O", "1a", 0.3724, 0.509, 0.9063], ["O", "1a", 0.3644, 0.1422, 0.6149], ["O", "1a", 0.3776, 0.1838, 0.2129], ["O", "1a", 0.4011, 0.693, 0.3038], ["O", "1a", 0.4763, 0.6626, 0.6696], ["O", "1a", 0.4636, 0.1752, 0.9679], ["O", "1a", 0.5543, 0.3336, 0.7126], ["O", "1a", 0.5362, 0.3488, 0.3363], ["O", "1a", 0.5554, 0.7261, 0.0487], ["O", "1a", 0.5775, 0.9808, 0.3809], ["O", "1a", 0.6027, 0.3642, 0.087], ["O", "1a", 0.6624, 0.0183, 0.7464], ["O", "1a", 0.6829, 0.5161, 0.4733], ["O", "1a", 0.7136, -0.0092, 0.1359], ["O", "1a", 0.7559, 0.5265, 0.8065], ["O", "1a", 0.7783, 0.5232, 0.2134], ["O", "1a", 0.7674, 0.1833, 0.5103], ["O", "1a", 0.8456, 0.6998, 0.5812], ["O", "1a", 0.8447, 0.1741, 0.2574], ["O", "1a", 0.9108, 0.3517, 0.6214], ["O", "1a", 0.8791, 0.151, 0.8434], ["O", "1a", 0.9797, 0.706, 0.2885], ["O", "1a", 0.9989, 0.7152, 0.0451]], "relaxed_in": "r²SCAN+U (U = 2.7 eV on Mo)", "starting_structure": "a calculated one from the Materials Project"}, "values": {"sites": {"Ag1": {"Vzz_1e21_V_per_m2": 7.01, "asymmetry": 0.84}, "Ag2": {"Vzz_1e21_V_per_m2": 4.94, "asymmetry": 0.83}, "Ag3": {"Vzz_1e21_V_per_m2": 6.98, "asymmetry": 0.91}, "Ag4": {"Vzz_1e21_V_per_m2": 5.18, "asymmetry": 0.76}, "Ag5": {"Vzz_1e21_V_per_m2": 14.2, "asymmetry": 0.55}, "Ag6": {"Vzz_1e21_V_per_m2": 7.4, "asymmetry": 0.6}, "Mg": {"Vzz_1e21_V_per_m2": -2.77, "asymmetry": 0.72, "Vzz_axis": "towards a neighbouring O", "isotope": "25Mg", "quadrupole_coupling_size_MHz": 13.3, "highest_NQR_line_MHz": 3.69}, "Mo1": {"Vzz_1e21_V_per_m2": 7.35, "asymmetry": 0.25, "isotope": "95Mo", "quadrupole_coupling_size_MHz": 3.91, "highest_NQR_line_MHz": 1.16}, "Mo2": {"Vzz_1e21_V_per_m2": 10.9, "asymmetry": 0.77, "isotope": "95Mo", "quadrupole_coupling_size_MHz": 5.81, "highest_NQR_line_MHz": 1.6}, "Mo3": {"Vzz_1e21_V_per_m2": 8.01, "asymmetry": 0.76, "isotope": "95Mo", "quadrupole_coupling_size_MHz": 4.26, "highest_NQR_line_MHz": 1.17}, "Mo4": {"Vzz_1e21_V_per_m2": 5.95, "asymmetry": 0.92, "isotope": "95Mo", "quadrupole_coupling_size_MHz": 3.16, "highest_NQR_line_MHz": 0.848}, "Mo5": {"Vzz_1e21_V_per_m2": 11.8, "asymmetry": 0.78, "isotope": "95Mo", "quadrupole_coupling_size_MHz": 6.28, "highest_NQR_line_MHz": 1.72}, "Mo6": {"Vzz_1e21_V_per_m2": 9.82, "asymmetry": 0.1, "isotope": "95Mo", "quadrupole_coupling_size_MHz": 5.22, "highest_NQR_line_MHz": 1.56}, "Mo7": {"Vzz_1e21_V_per_m2": 10.7, "asymmetry": 0.62, "isotope": "95Mo", "quadrupole_coupling_size_MHz": 5.67, "highest_NQR_line_MHz": 1.6}, "Mo8": {"Vzz_1e21_V_per_m2": 8.47, "asymmetry": 0.95, "isotope": "95Mo", "quadrupole_coupling_size_MHz": 4.51, "highest_NQR_line_MHz": 1.2}, "Mo9": {"Vzz_1e21_V_per_m2": -5.21, "asymmetry": 0.45, "isotope": "95Mo", "quadrupole_coupling_size_MHz": 2.77, "highest_NQR_line_MHz": 0.801}, "Mo10": {"Vzz_1e21_V_per_m2": -10.0, "asymmetry": 0.87, "isotope": "95Mo", "quadrupole_coupling_size_MHz": 5.33, "highest_NQR_line_MHz": 1.44}, "O1": {"Vzz_1e21_V_per_m2": 3.42, "asymmetry": 0.62, "isotope": "17O", "quadrupole_coupling_size_MHz": 2.12, "highest_NQR_line_MHz": 0.596}, "O2": {"Vzz_1e21_V_per_m2": -2.01, "asymmetry": 0.57, "isotope": "17O", "quadrupole_coupling_size_MHz": 1.25, "highest_NQR_line_MHz": 0.354}, "O3": {"Vzz_1e21_V_per_m2": 2.96, "asymmetry": 0.8, "isotope": "17O", "quadrupole_coupling_size_MHz": 1.83, "highest_NQR_line_MHz": 0.501}, "O4": {"Vzz_1e21_V_per_m2": 3.68, "asymmetry": 0.34, "isotope": "17O", "quadrupole_coupling_size_MHz": 2.28, "highest_NQR_line_MHz": 0.669}, "O5": {"Vzz_1e21_V_per_m2": -2.46, "asymmetry": 0.89, "isotope": "17O", "quadrupole_coupling_size_MHz": 1.52, "highest_NQR_line_MHz": 0.411}, "O6": {"Vzz_1e21_V_per_m2": -4.39, "asymmetry": 0.83, "isotope": "17O", "quadrupole_coupling_size_MHz": 2.72, "highest_NQR_line_MHz": 0.739}, "O7": {"Vzz_1e21_V_per_m2": -4.3, "asymmetry": 0.09, "isotope": "17O", "quadrupole_coupling_size_MHz": 2.66, "highest_NQR_line_MHz": 0.797}, "O8": {"Vzz_1e21_V_per_m2": -3.15, "asymmetry": 0.31, "isotope": "17O", "quadrupole_coupling_size_MHz": 1.95, "highest_NQR_line_MHz": 0.574}, "O9": {"Vzz_1e21_V_per_m2": 4.85, "asymmetry": 0.8, "isotope": "17O", "quadrupole_coupling_size_MHz": 3.0, "highest_NQR_line_MHz": 0.82}, "O10": {"Vzz_1e21_V_per_m2": -3.85, "asymmetry": 0.83, "isotope": "17O", "quadrupole_coupling_size_MHz": 2.38, "highest_NQR_line_MHz": 0.648}, "O11": {"Vzz_1e21_V_per_m2": -1.81, "asymmetry": 0.69, "isotope": "17O", "quadrupole_coupling_size_MHz": 1.12, "highest_NQR_line_MHz": 0.311}, "O12": {"Vzz_1e21_V_per_m2": -2.94, "asymmetry": 0.24, "isotope": "17O", "quadrupole_coupling_size_MHz": 1.82, "highest_NQR_line_MHz": 0.54}, "O13": {"Vzz_1e21_V_per_m2": 5.45, "asymmetry": 0.71, "isotope": "17O", "quadrupole_coupling_size_MHz": 3.37, "highest_NQR_line_MHz": 0.937}, "O14": {"Vzz_1e21_V_per_m2": 2.36, "asymmetry": 0.49, "isotope": "17O", "quadrupole_coupling_size_MHz": 1.46, "highest_NQR_line_MHz": 0.42}, "O15": {"Vzz_1e21_V_per_m2": -4.74, "asymmetry": 0.23, "isotope": "17O", "quadrupole_coupling_size_MHz": 2.93, "highest_NQR_line_MHz": 0.871}, "O16": {"Vzz_1e21_V_per_m2": -1.72, "asymmetry": 0.43, "isotope": "17O", "quadrupole_coupling_size_MHz": 1.06, "highest_NQR_line_MHz": 0.308}, "O17": {"Vzz_1e21_V_per_m2": -6.31, "asymmetry": 0.27, "isotope": "17O", "quadrupole_coupling_size_MHz": 3.91, "highest_NQR_line_MHz": 1.16}, "O18": {"Vzz_1e21_V_per_m2": -3.02, "asymmetry": 0.9, "isotope": "17O", "quadrupole_coupling_size_MHz": 1.87, "highest_NQR_line_MHz": 0.503}, "O19": {"Vzz_1e21_V_per_m2": -5.85, "asymmetry": 0.89, "isotope": "17O", "quadrupole_coupling_size_MHz": 3.62, "highest_NQR_line_MHz": 0.975}, "O20": {"Vzz_1e21_V_per_m2": 2.85, "asymmetry": 0.98, "isotope": "17O", "quadrupole_coupling_size_MHz": 1.77, "highest_NQR_line_MHz": 0.469}, "O21": {"Vzz_1e21_V_per_m2": 3.48, "asymmetry": 0.61, "isotope": "17O", "quadrupole_coupling_size_MHz": 2.15, "highest_NQR_line_MHz": 0.608}, "O22": {"Vzz_1e21_V_per_m2": -3.51, "asymmetry": 0.53, "isotope": "17O", "quadrupole_coupling_size_MHz": 2.17, "highest_NQR_line_MHz": 0.621}, "O23": {"Vzz_1e21_V_per_m2": -2.32, "asymmetry": 0.02, "isotope": "17O", "quadrupole_coupling_size_MHz": 1.43, "highest_NQR_line_MHz": 0.43}, "O24": {"Vzz_1e21_V_per_m2": 3.51, "asymmetry": 0.41, "isotope": "17O", "quadrupole_coupling_size_MHz": 2.18, "highest_NQR_line_MHz": 0.633}, "O25": {"Vzz_1e21_V_per_m2": -2.9, "asymmetry": 0.31, "isotope": "17O", "quadrupole_coupling_size_MHz": 1.8, "highest_NQR_line_MHz": 0.529}, "O26": {"Vzz_1e21_V_per_m2": 5.02, "asymmetry": 0.56, "isotope": "17O", "quadrupole_coupling_size_MHz": 3.1, "highest_NQR_line_MHz": 0.883}, "O27": {"Vzz_1e21_V_per_m2": -2.53, "asymmetry": 0.12, "isotope": "17O", "quadrupole_coupling_size_MHz": 1.56, "highest_NQR_line_MHz": 0.468}, "O28": {"Vzz_1e21_V_per_m2": 3.16, "asymmetry": 0.72, "isotope": "17O", "quadrupole_coupling_size_MHz": 1.96, "highest_NQR_line_MHz": 0.543}, "O29": {"Vzz_1e21_V_per_m2": 5.38, "asymmetry": 0.51, "isotope": "17O", "quadrupole_coupling_size_MHz": 3.33, "highest_NQR_line_MHz": 0.955}, "O30": {"Vzz_1e21_V_per_m2": -5.15, "asymmetry": 0.42, "isotope": "17O", "quadrupole_coupling_size_MHz": 3.19, "highest_NQR_line_MHz": 0.926}, "O31": {"Vzz_1e21_V_per_m2": -3.29, "asymmetry": 0.37, "isotope": "17O", "quadrupole_coupling_size_MHz": 2.04, "highest_NQR_line_MHz": 0.597}, "O32": {"Vzz_1e21_V_per_m2": 2.84, "asymmetry": 0.32, "isotope": "17O", "quadrupole_coupling_size_MHz": 1.76, "highest_NQR_line_MHz": 0.517}, "O33": {"Vzz_1e21_V_per_m2": 2.59, "asymmetry": 0.91, "isotope": "17O", "quadrupole_coupling_size_MHz": 1.6, "highest_NQR_line_MHz": 0.43}}}, "ground_state": {"method": "r²SCAN+U", "program": "dft", "energy_above_hull_meV_per_atom": 50, "magnetic_order": "ferrimagnetic"}, "notes_on_the_results": {"notes": ["Where the asymmetry is near 1, Vzz's sign and axis say little.", "The remaining notes are on the crystal's structure and ground state.", "The crystal's relaxation moved far from the starting structure.", "Its opposed Mo moments are equal, as in an antiferromagnet, and it counts as ferrimagnetic only because no symmetry relates their sites.", "The electrons with a U may settle in several states, and this is the lowest that a search found in this cell."]}, "run_times": {"this_property": ["r²SCAN+U single point with electric field gradients (50 atoms, 96 k-points, spin-polarised): 17 min on 16 vCPUs (Intel Xeon)."]}}